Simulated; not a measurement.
{"formula": "Ca2GaVO6", "space_group": "P2_1/c", "property": "electronic permittivity and Born charges", "method": {"name": "HSE06 perturbation theory, with the ions held, on the structure from r²SCAN", "program": "dft", "known_error": "In our tests of HSE06 on 19 crystals without moments, the electronic permittivity was typically 2% from the measured one, and at worst 35% too low."}, "notes": ["The indices and the reflectance, at normal incidence, hold well below the gap and above the vibrations, and the polarisability is by Clausius and Mossotti's relation. A single permittivity is a mean over directions, and the single index and the reflectance follow from the mean electronic permittivity. The principal indices are listed lowest first, and the birefringence is their spread.", "Tensors have x along a and y in the plane of a and b, and a Born tensor is that of the atom at its site's listed position, with a row for each direction of the field. An element's sites are numbered in the structure's order.", "The structure's stability wasn't tested in HSE06.", "The remaining notes are on the crystal's structure and ground state.", "In our tests on thirteen oxides of pentavalent V, the gap in r²SCAN was from 13% narrower than the measured one to 30% wider, and more often wider."], "structure": {"cell": {"a": 5.296, "b": 5.364, "c": 9.187, "beta": 125.14}, "sites": [["Ca", "4e", 0.2575, 0.0406, 0.7494], ["Ga", "2a", 0, 0, 0], ["V", "2d", 0.5, 0, 0.5], ["O", "4e", 0.1854, 0.0148, 0.2564], ["O", "4e", 0.2547, 0.7058, 0.0365], ["O", "4e", 0.3333, 0.2181, 0.0378]], "relaxed_in": "r²SCAN", "starting_structure": "a calculated one from the Alexandria database"}, "values": {"electronic_permittivity": 5.15, "refractive_index": 2.27, "principal_refractive_indices": [2.256, 2.274, 2.275], "birefringence": 0.019, "reflectance_below_the_gap": 0.151, "electronic_polarisability_Å3_per_formula_unit": 14.8, "electronic_permittivity_tensor": [[5.13, 0, -0.04], [0, 5.17, 0], [-0.04, 0, 5.14]], "born_charges_e": [{"site": "Ca", "mean": 2.45, "tensor": [[2.48, -0.14, -0.13], [-0.17, 2.44, 0.09], [0.08, 0.18, 2.44]]}, {"site": "Ga", "mean": 4.65, "tensor": [[4.59, -0.44, 0.6], [0.41, 4.7, 0], [-0.56, 0.11, 4.66]]}, {"site": "V", "mean": 7.25, "tensor": [[7.22, -0.38, -0.48], [0.2, 7.26, -0.1], [0.3, -0.08, 7.25]]}, {"site": "O1", "mean": -2.8, "tensor": [[-2.01, 0.03, -0.43], [-0.12, -1.83, 0.12], [-0.51, 0.17, -4.57]]}, {"site": "O2", "mean": -2.79, "tensor": [[-3.53, 1.27, 0.24], [1.34, -2.93, -0.25], [0.28, -0.14, -1.91]]}, {"site": "O3", "mean": -2.81, "tensor": [[-2.85, -1.33, 0.26], [-1.32, -3.66, 0.37], [0.27, 0.28, -1.92]]}]}, "ground_state": {"method": "r²SCAN", "program": "dft", "energy_above_hull_meV_per_atom": 65, "magnetic_order": "none"}, "run_times": {"this_property": ["HSE06 single point (20 atoms, 24 k-points): 16 s on 16 vCPUs (Intel Xeon).", "HSE06 DFPT permittivity and Born charges with their ground state (20 atoms, 24 k-points, further k-points of its own for the field's response): 2.6 min on 16 vCPUs (Intel Xeon).", "Together these used 46 vCPU-minutes."]}}